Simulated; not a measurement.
{"series": "Wet etching of SiF₃–NHSiH₃, with 1 further water molecule", "what_changes": "the etchant", "about": "These values are gathered from the members' own records, and the series may have further members that aren't given here. A pair of members is compared in the methods that have both. The methods disagree on it if two put it in opposite orders, each by more than any stated margin, and it's otherwise too close to tell if one is within that margin. Signs are counted likewise. A percentage is null where the mean size is within the margin. Agreement between methods doesn't show that they're right.", "quantities": [{"quantity": "the free-energy barrier at 25 °C, in kJ/mol, as the largest rise from the separate reactants, their complex or an intermediate", "methods_and_checks": ["Each cluster is a free molecule, whose name gives the bond that breaks after a dash, or as atoms 1 and 2 of its SMILES, and one step's rate isn't a film's etch rate. The functionals' values are def2-TZVPD single points by PySCF 2.15.1, in SMD water unless another continuum is named, on B3LYP-D4's structures, which a learned potential proposed, and with B3LYP-D4's vibrations. Any CCSD(T) is Psi4 1.11's DLPNO, with MP2's correction to the basis limit and ωB97M-V's solvation. The separate reactants are the cluster alone, and the etchant with its waters, each at 1 mol/L but for water, which is pure. Every method's barrier is along the path whose top is the lowest found by ωB97M-V, though it may start from a minimum beside that path, and every method's highest free energy is on that same path, which needn't be the lowest by the other methods. These calculations missed their check against measurements. ωB97M-V's barriers are 13 kJ/mol (17%) off on average for molecules in water, and order 49 of 53 clearly different pairs rightly, but its differences are about as far off as the measured ones are large. Against films' etch rates it's 27 kJ/mol (30%) off for Si, Ge and their compounds, and 44 (54%) too low for metals' oxides. It orders only 24 of 35 clear pairs of films rightly, and wrongly makes nitride faster than silica in dilute HF, and Ge slower than Si in H₂O₂.", {"for": ["OH⁻", "H₃O⁺ (hydrolysis)", "F⁻", "HF₂⁻"], "about": "The continuum alone hydrates a small ion too weakly, so with few waters the separate reactants lie too high, by tens of kJ/mol where there are none, and the levels above them are too low. The barrier can still be much higher, with so little water to carry a proton or hydrate the group that leaves."}, {"for": ["OH⁻", "H₃O⁺ (hydrolysis)"], "about": "Water's own path also runs in such a bath, so a barrier above water's doesn't mean that this etchant slows the step."}], "members": [{"member": "water", "note": "Associative.", "ωB97M-V": 56.9, "PBE0-D3(BJ)": 55.7, "r²SCAN-D4": 47.9, "LC-ωPBE-D3(BJ)": 55.6, "CCSD(T)": 69.8, "ωB97M-V in C-PCM": 67.4}, {"member": "OH⁻", "note": "Associative.", "ωB97M-V": 74.9, "PBE0-D3(BJ)": 63.4, "r²SCAN-D4": 59.6, "LC-ωPBE-D3(BJ)": 70.7, "CCSD(T)": 76.0, "ωB97M-V in C-PCM": 79.5}, {"member": "H₃O⁺ (hydrolysis)", "note": "Associative.", "ωB97M-V": 54.7, "PBE0-D3(BJ)": 55.3, "r²SCAN-D4": 57.2, "LC-ωPBE-D3(BJ)": 56.7, "CCSD(T)": 51.8, "ωB97M-V in C-PCM": 51.0}, {"member": "HF", "note": "Associative. Its record lists a doubt.", "ωB97M-V": 50.6, "PBE0-D3(BJ)": 52.3, "r²SCAN-D4": 48.6, "LC-ωPBE-D3(BJ)": 56.0, "CCSD(T)": 56.3, "ωB97M-V in C-PCM": 64.5}, {"member": "F⁻", "note": "Associative. Its record lists a doubt.", "ωB97M-V": 70.5, "PBE0-D3(BJ)": 66.6, "r²SCAN-D4": 59.6, "LC-ωPBE-D3(BJ)": 67.2, "CCSD(T)": 79.1, "ωB97M-V in C-PCM": 67.8}, {"member": "HF₂⁻", "note": "Associative. Its record lists a doubt.", "ωB97M-V": 34.6, "PBE0-D3(BJ)": 31.7, "r²SCAN-D4": 28.2, "LC-ωPBE-D3(BJ)": 30.5, "CCSD(T)": 37.8, "ωB97M-V in C-PCM": 36.7}, {"member": "H₃PO₄", "note": "Associative.", "ωB97M-V": 50.5, "PBE0-D3(BJ)": 48.2, "r²SCAN-D4": 47.6, "LC-ωPBE-D3(BJ)": 54.6, "ωB97M-V in C-PCM": 45.1}]}, {"quantity": "the path's highest free energy above the separate reactants at 25 °C, in kJ/mol", "methods_and_checks": ["Each cluster is a free molecule, whose name gives the bond that breaks after a dash, or as atoms 1 and 2 of its SMILES, and one step's rate isn't a film's etch rate. The functionals' values are def2-TZVPD single points by PySCF 2.15.1, in SMD water unless another continuum is named, on B3LYP-D4's structures, which a learned potential proposed, and with B3LYP-D4's vibrations. Any CCSD(T) is Psi4 1.11's DLPNO, with MP2's correction to the basis limit and ωB97M-V's solvation. The separate reactants are the cluster alone, and the etchant with its waters, each at 1 mol/L but for water, which is pure. Every method's barrier is along the path whose top is the lowest found by ωB97M-V, though it may start from a minimum beside that path, and every method's highest free energy is on that same path, which needn't be the lowest by the other methods. These calculations missed their check against measurements. ωB97M-V's barriers are 13 kJ/mol (17%) off on average for molecules in water, and order 49 of 53 clearly different pairs rightly, but its differences are about as far off as the measured ones are large. Against films' etch rates it's 27 kJ/mol (30%) off for Si, Ge and their compounds, and 44 (54%) too low for metals' oxides. It orders only 24 of 35 clear pairs of films rightly, and wrongly makes nitride faster than silica in dilute HF, and Ge slower than Si in H₂O₂.", {"for": ["OH⁻", "H₃O⁺ (hydrolysis)", "F⁻", "HF₂⁻"], "about": "The continuum alone hydrates a small ion too weakly, so with few waters the separate reactants lie too high, by tens of kJ/mol where there are none, and the levels above them are too low. The barrier can still be much higher, with so little water to carry a proton or hydrate the group that leaves."}, {"for": ["OH⁻", "H₃O⁺ (hydrolysis)"], "about": "Water's own path also runs in such a bath, so a barrier above water's doesn't mean that this etchant slows the step."}], "members": [{"member": "water", "ωB97M-V": 56.9, "PBE0-D3(BJ)": 55.7, "r²SCAN-D4": 47.9, "LC-ωPBE-D3(BJ)": 55.6, "CCSD(T)": 69.8, "ωB97M-V in C-PCM": 67.4}, {"member": "OH⁻", "ωB97M-V": 16.7, "PBE0-D3(BJ)": 16.0, "r²SCAN-D4": 9.5, "LC-ωPBE-D3(BJ)": 21.6, "CCSD(T)": 19.7, "ωB97M-V in C-PCM": 5.0}, {"member": "H₃O⁺ (hydrolysis)", "ωB97M-V": 54.7, "PBE0-D3(BJ)": 55.3, "r²SCAN-D4": 57.2, "LC-ωPBE-D3(BJ)": 56.7, "CCSD(T)": 51.8, "ωB97M-V in C-PCM": 43.4}, {"member": "HF", "ωB97M-V": 46.5, "PBE0-D3(BJ)": 52.3, "r²SCAN-D4": 41.8, "LC-ωPBE-D3(BJ)": 50.8, "CCSD(T)": 56.3, "ωB97M-V in C-PCM": 64.5}, {"member": "F⁻", "ωB97M-V": 6.9, "PBE0-D3(BJ)": 9.2, "r²SCAN-D4": 2.4, "LC-ωPBE-D3(BJ)": 12.2, "CCSD(T)": 7.9, "ωB97M-V in C-PCM": 7.7}, {"member": "HF₂⁻", "ωB97M-V": 24.0, "PBE0-D3(BJ)": 24.6, "r²SCAN-D4": 19.9, "LC-ωPBE-D3(BJ)": 27.2, "CCSD(T)": 26.4, "ωB97M-V in C-PCM": 26.8}, {"member": "H₃PO₄", "ωB97M-V": 28.6, "PBE0-D3(BJ)": 30.1, "r²SCAN-D4": 25.8, "LC-ωPBE-D3(BJ)": 31.0, "CCSD(T)": 35.6, "ωB97M-V in C-PCM": 29.7}], "agreement": {"margin": 4.0, "all methods": {"on_each_member's_sign": {"agree": 6, "disagree": 0, "too_close_to_tell": 1}, "on_each_pair's_order": {"agree": 16, "disagree": 2, "too_close_to_tell": 3}}, "PBE0-D3(BJ) against ωB97M-V": {"on_each_member's_sign": {"agree": 7, "disagree": 0}, "on_each_pair's_order": {"agree": 18, "disagree": 0, "too_close_to_tell": 3}, "mean_difference": 1.27, "mean_absolute_difference_as_percent_of_the_mean_size": 5.4, "mean_absolute_difference_in_changes_between_members_as_percent_of_their_mean_size": 11.2}, "r²SCAN-D4 against ωB97M-V": {"on_each_member's_sign": {"agree": 6, "disagree": 0, "too_close_to_tell": 1}, "on_each_pair's_order": {"agree": 20, "disagree": 0, "too_close_to_tell": 1}, "mean_difference": -4.26, "mean_absolute_difference_as_percent_of_the_mean_size": 14.9, "mean_absolute_difference_in_changes_between_members_as_percent_of_their_mean_size": 17.7}, "LC-ωPBE-D3(BJ) against ωB97M-V": {"on_each_member's_sign": {"agree": 7, "disagree": 0}, "on_each_pair's_order": {"agree": 19, "disagree": 0, "too_close_to_tell": 2}, "mean_difference": 2.97, "mean_absolute_difference_as_percent_of_the_mean_size": 10.0, "mean_absolute_difference_in_changes_between_members_as_percent_of_their_mean_size": 11.1}, "CCSD(T) against ωB97M-V": {"on_each_member's_sign": {"agree": 7, "disagree": 0}, "on_each_pair's_order": {"agree": 19, "disagree": 1, "too_close_to_tell": 1}, "mean_difference": 4.74, "mean_absolute_difference_as_percent_of_the_mean_size": 16.6, "mean_absolute_difference_in_changes_between_members_as_percent_of_their_mean_size": 28.0}, "ωB97M-V in C-PCM against ωB97M-V": {"on_each_member's_sign": {"agree": 7, "disagree": 0}, "on_each_pair's_order": {"agree": 16, "disagree": 1, "too_close_to_tell": 4}, "mean_difference": 1.46, "mean_absolute_difference_as_percent_of_the_mean_size": 24.0, "mean_absolute_difference_in_changes_between_members_as_percent_of_their_mean_size": 54.2}}}, {"quantity": "the free energy of the whole reaction with the neutral reagent, between separate molecules with no explicit water at 25 °C, in kJ/mol", "methods_and_checks": ["Each cluster is a free molecule, whose name gives the bond that breaks after a dash, or as atoms 1 and 2 of its SMILES, and one step's rate isn't a film's etch rate. The functionals' values are def2-TZVPD single points by PySCF 2.15.1, in SMD water unless another continuum is named, on B3LYP-D4's structures, which a learned potential proposed, and with B3LYP-D4's vibrations. Any CCSD(T) is Psi4 1.11's DLPNO, with MP2's correction to the basis limit and ωB97M-V's solvation. The separate reactants are the cluster alone, and the etchant with its waters, each at 1 mol/L but for water, which is pure.", "Against eight measured equilibria, ωB97M-V's net reactions are 28 kJ/mol (109%) too favourable for the four in which HF replaces a borate's OH, and 6 (47%) off on average for the rest.", {"for": ["HF"], "about": "Against the NBS tables (Wagman et al., J. Phys. Chem. Ref. Data 11, Suppl. 2, 1982), ωB97M-V in SMD hydrates a lone HF 14 kJ/mol (43%) too weakly, and a water 4 kJ/mol (16%) too strongly, which by itself makes the side with HF too high."}], "members": [{"member": "water", "ωB97M-V": -30.4, "PBE0-D3(BJ)": -28.5, "r²SCAN-D4": -34.3, "LC-ωPBE-D3(BJ)": -26.5, "CCSD(T)": -30.7, "ωB97M-V in C-PCM": -35.9}, {"member": "HF", "ωB97M-V": -42.2, "PBE0-D3(BJ)": -39.2, "r²SCAN-D4": -49.1, "LC-ωPBE-D3(BJ)": -36.0, "CCSD(T)": -45.0, "ωB97M-V in C-PCM": -45.2}, {"member": "H₃PO₄", "ωB97M-V": -6.0, "PBE0-D3(BJ)": -4.5, "r²SCAN-D4": -9.4, "LC-ωPBE-D3(BJ)": -3.5, "CCSD(T)": -8.1, "ωB97M-V in C-PCM": -10.7}], "agreement": {"margin": 4.0, "all methods": {"on_each_member's_sign": {"agree": 2, "disagree": 0, "too_close_to_tell": 1}, "on_each_pair's_order": {"agree": 3, "disagree": 0}}, "PBE0-D3(BJ) against ωB97M-V": {"on_each_member's_sign": {"agree": 3, "disagree": 0}, "on_each_pair's_order": {"agree": 3, "disagree": 0}, "mean_difference": 2.13, "mean_absolute_difference_as_percent_of_the_mean_size": 8.1, "mean_absolute_difference_in_changes_between_members_as_percent_of_their_mean_size": 4.1}, "r²SCAN-D4 against ωB97M-V": {"on_each_member's_sign": {"agree": 3, "disagree": 0}, "on_each_pair's_order": {"agree": 3, "disagree": 0}, "mean_difference": -4.73, "mean_absolute_difference_as_percent_of_the_mean_size": 18.1, "mean_absolute_difference_in_changes_between_members_as_percent_of_their_mean_size": 9.7}, "LC-ωPBE-D3(BJ) against ωB97M-V": {"on_each_member's_sign": {"agree": 2, "disagree": 0, "too_close_to_tell": 1}, "on_each_pair's_order": {"agree": 3, "disagree": 0}, "mean_difference": 4.2, "mean_absolute_difference_as_percent_of_the_mean_size": 16.0, "mean_absolute_difference_in_changes_between_members_as_percent_of_their_mean_size": 10.2}, "CCSD(T) against ωB97M-V": {"on_each_member's_sign": {"agree": 3, "disagree": 0}, "on_each_pair's_order": {"agree": 3, "disagree": 0}, "mean_difference": -1.73, "mean_absolute_difference_as_percent_of_the_mean_size": 6.6, "mean_absolute_difference_in_changes_between_members_as_percent_of_their_mean_size": 6.9}, "ωB97M-V in C-PCM against ωB97M-V": {"on_each_member's_sign": {"agree": 3, "disagree": 0}, "on_each_pair's_order": {"agree": 3, "disagree": 0}, "mean_difference": -4.4, "mean_absolute_difference_as_percent_of_the_mean_size": 16.8, "mean_absolute_difference_in_changes_between_members_as_percent_of_their_mean_size": 6.9}}}]}